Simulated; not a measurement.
{"formula": "ZrFeRhSi2", "space_group": "I-4m2", "property": "magnetic ordering temperature, exchange couplings and magnons", "method": {"name": "r²SCAN linear response, with a classical Monte Carlo", "program": "The DFT code and UppASD 6.0.2"}, "notes": ["The spins are turned slightly, with all the electrons free to relax, and the energy is mapped on E = −Σ J e·e over pairs of unit vectors, so a positive J favours parallel spins.", "The model leaves out anisotropy, which can hold a collinear order against a small gain.", "The Curie–Weiss temperature is much rougher than an ordering temperature, and can have the wrong sign where couplings compete.", "A coupling's neighbours are the number of such pairs that an atom of its first site has, on average.", "The remaining notes are on the crystal's structure and ground state.", "r²SCAN puts the magnetic metals Cr, Fe and Co too low in energy beside many of their compounds, so one that has been made can seem unstable, most of all where that element is among its competing phases.", "r²SCAN can give a metal moments that are too large, or that the real one lacks, and can choose the wrong order."], "caution": "Some of these results are doubtful; see the notes after them.", "structure": {"cell": {"a": 3.868, "c": 9.845}, "sites": [["Zr", "2a", 0, 0, 0], ["Fe", "2c", 0, 0.5, 0.25], ["Rh", "2d", 0, 0.5, 0.75], ["Si", "4e", 0, 0, 0.3816]], "relaxed_in": "r²SCAN", "starting_structure": "a calculated one from the Open Quantum Materials Database"}, "values": {"neel_temperature_K": null, "mean_field_temperature_K": null, "curie_weiss_temperature_K": -570, "model_keeps_the_order": false, "magnon_bandwidth_meV": null, "mean_spins_with_what_they_induce_μB": {"Fe": 1.83}, "chief_couplings": [{"pair": "Fe–Fe", "distance_Å": 3.87, "neighbours": 2, "spins": "opposed", "J_meV": -13.8}, {"pair": "Fe–Fe", "distance_Å": 3.87, "neighbours": 2, "spins": "parallel", "J_meV": -6.1}, {"pair": "Fe–Fe", "distance_Å": 5.47, "neighbours": 4, "spins": "opposed", "J_meV": -24.4}, {"pair": "Fe–Fe", "distance_Å": 5.63, "neighbours": 4, "spins": "parallel", "J_meV": -0.7}, {"pair": "Fe–Fe", "distance_Å": 5.63, "neighbours": 4, "spins": "opposed", "J_meV": 0.1}, {"pair": "Fe–Fe", "distance_Å": 7.74, "neighbours": 2, "spins": "parallel", "J_meV": -3.2}, {"pair": "Fe–Fe", "distance_Å": 7.74, "neighbours": 2, "spins": "parallel", "J_meV": -0.8}, {"pair": "Fe–Fe", "distance_Å": 7.85, "neighbours": 16, "spins": "half opposed", "J_meV": {"from": -3.2, "to": 1.0}}, {"pair": "Fe–Fe", "distance_Å": 8.65, "neighbours": 4, "spins": "parallel", "J_meV": -1.3}, {"pair": "Fe–Fe", "distance_Å": 8.65, "neighbours": 4, "spins": "opposed", "J_meV": 1.0}, {"pair": "Fe–Fe", "distance_Å": 12.52, "neighbours": 4, "spins": "opposed", "J_meV": 1.5}, {"pair": "Fe–Fe", "distance_Å": 12.52, "neighbours": 4, "spins": "opposed", "J_meV": 0.2}]}, "ground_state": {"method": "r²SCAN", "program": "dft", "energy_above_hull_meV_per_atom": 49, "magnetic_order": "antiferromagnetic"}, "notes_on_the_results": {"notes": ["The state that began with all its spins parallel has lost its moments, and lies 14 meV per spin above this order in r²SCAN, which is far less than parallel spins do in the model. So its spins don't follow the model, and none of these values can be relied on.", "In this calculation it is a metal.", "All of one atom's couplings add up to: Fe +92.8 meV. In such a sum each counts as positive where it favours this order. The model fades them out between 12 and 24 Å, and each sum is of the faded ones, though the chief couplings are given whole. Pairs that the crystal's symmetry relates have different couplings in this order, which no Heisenberg model on a rigid lattice would give. One cause may be that the order strains the cell, so that the pairs' lengths differ from those listed by up to 0.09 Å. The couplings are therefore averaged, and then add up to: Fe +84.0 meV. In the model, parallel spins lie 116 meV per spin above this order, with the structure held.", "Cooled in UppASD, the model ends in a spiral or canted state, 9.5 meV per spin below this order. That gain is 18.4% of the cooled state's energy. In that state the Fe–Fe pairs at 7.85 Å that are opposed in this order have a mean cosine of 0.00, and the Fe–Fe pairs at 12.52 Å that are opposed in this order have a mean cosine of +1.00. That is for the averaged couplings. With those that were calculated, a small turn lowers this order's energy markedly, so a canted state or another order may lie lower.", "In a classical Monte Carlo (UppASD) the cooled state orders at 265 K, against 398 K in mean field. Since that state isn't the collinear order that was calculated, neither of its temperatures is given as a value. Couplings from small turns may not hold so far from the calculated order, so they suggest only that turning some spins would lower it.", "The response is on a k-mesh of 800 points, with a smearing of 0.1 eV.", "A metal's distant couplings converge slowly. In our test on 142 metals of up to 16 atoms, by the force theorem, a k-mesh 1.5 times as fine, with the couplings faded out by 36 Å, changed the mean-field temperature by a median 1%. It changed those stiffnesses and magnon speeds that we would give as values by a median 3%, and one in ten by over 14%, and it reversed the order's stability against small turns in 9 of the metals.", "The remaining notes are on the crystal's structure and ground state.", "In its magnetic order, a distortion strains the crystal by up to 1.2% and shifts atoms by up to 0.06 Å, which is averaged out in the structure that is given."]}, "run_times": {"this_property": ["r²SCAN single point (10 atoms, 120 k-points, spin-polarised, light settings): 26 s on 4 vCPUs (Intel Xeon).", "r²SCAN single point with exchange couplings (10 atoms, 800 k-points, spin-polarised): 8.5 min on 16 vCPUs (Intel Xeon).", "UppASD, classical Heisenberg Monte Carlo temperature scan with the model's ground state (2 spins and 776 couplings per cell, supercells of some thousands of spins): 9.9 min on 2 vCPUs (AMD EPYC).", "Together these used 2.6 vCPU-hours."]}}